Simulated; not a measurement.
{"subject": "A step of wet etching: the Si–O bond of SiF₃–OGe(OH)₃, attacked in water by HF₂⁻, with 3 further water molecules", "context": "The cluster is a free molecule that stands for one site of SiGe's oxide, with no lattice to hold it. The etchant is met in buffered and dilute HF. Clusters and etchants are crossed systematically, so this needn't be a workable etch, and one step's rate isn't a film's etch rate.", "cluster_smiles": "[OH][Ge]([OH])([OH])[O:2][Si:1](F)(F)F", "etchant_smiles": "[F-:3].F", "numbered_atoms": "1 is the centre, 2 leaves it, and 3 or an atom like it attacks. Protons on N, O, S and halogens are free to move, so the names are of the starting forms.", "total_charge": -1, "method": {"search": "A learned potential (OrbMol-v2), with a correction for the solvent that we fitted to DFT, searched at random for the complexes, intermediates and saddles, with protons passing directly or by way of the other molecules. It kept only paths on which the named etchant breaks the named bond, though a water may bind the centre too, and which leave the cluster's other bonds whole. So an attack by another of the molecules, on another bond or on a capping group may be faster. Most of that search ran on a quicker network that we taught to copy the potential, which then refined the lowest. All structures are closed shells, so no path by way of radicals, or of the solid's own electrons and holes, was searched.", "structures_and_vibrations": "B3LYP-D4 in PySCF, in a C-PCM continuum of water with SMD's radii (but at least 2 Å for metals), then converged the lowest candidates, followed each saddle downhill to both its ends by relaxations in short steps, and gave the vibrations, by differences of its forces. Its basis is def2-SVP on H to F, and def2-TZVP on heavier atoms without the main groups' f functions, with diffuse functions on N, chalcogens and halogens. Every structure, vibration and energy here is from DFT or beyond. ", "energies": "Final energies are single points by PySCF, in the def2-TZVPD basis with density fitting, in SMD's continuum of water at 25 °C, with SMD18's radii for Br and I and at least 2 Å for each metal. Elements past Kr have def2's scalar-relativistic core potentials, and there is no other relativity, no spin–orbit coupling and no counterpoise correction. The second continuum is C-PCM, with 1.2 times the van der Waals radii (1.32 Å for H, and at least 2.4 Å for metals) and no surface tensions. The values in a vacuum are on the same structures. There most ions with two or more negative charges don't bind their last electrons, which only the basis holds in. CCSD(T) is a composite estimate of its basis limit in a vacuum, with ωB97M-V's solvation energy added: Hartree–Fock in quadruple zeta, MP2's correlation extrapolated from triple and quadruple zeta (both by PySCF), and Psi4's DLPNO-CCSD(T) less its local MP2 in triple zeta, with its normal cut-offs, but for a tight one on pairs and looser ones on triples. The bases are jun-cc-pV(n+d)Z for H, B to F and Al to Cl, cc-pwCVnZ for the d block, and aug-cc-pwCVnZ less its highest diffuse shell for the heavier p block, with core potentials from Cu on. The d block's outer cores and the heavier p block's d shells are correlated, and other cores are frozen. On 14 small reactions of ours, the local approximation was 0.014 eV (0.6% of their mean size) from canonical CCSD(T) on average, and at most 0.04 eV (3%), and bound every complex a little too weakly.", "charges_and_bond_orders": "Charges, Wiberg's bond orders (both in intrinsic atomic orbitals) and frontier levels are ωB97M-V's in SMD. Atoms are numbered by their lines in that point's own structure, and angles are in degrees.", "free_energies": "A free energy adds to each method's energy the zero-point and thermal terms of a rigid rotor and harmonic oscillator, with Grimme's free-rotor entropy for soft modes, at 1 mol/L. Each state is the lowest arrangement that was found for it, with no symmetry number or entropy of conformers, so values are for one bond. Changes of conformer and of hydrogen bonds, the moves of protons away from an intermediate's centre or within the reactants' and products' complexes, and a metal's uptake of water are all taken to be fast.", "barriers_and_rates": "The barrier is the largest rise in free energy along the path, from the separate reactants, their complex, or any intermediate that is reached before that rise's top. B3LYP-D4, with estimated thermal terms, judges which minima off the path are so reached. But where such a minimum seemed deep enough to raise the barrier, and its way in lay within about 30 kJ/mol of that top, ωB97M-V at 25 °C settles it for all methods. Every method's barrier is along the path that is lowest by ωB97M-V, which needn't be its own lowest. Rates are Eyring's, with no tunnelling or recrossing. The continuum is that of pure water at 25 °C at every temperature, which is a rough stand-in for a hot or concentrated bath, and its own entropy is counted in the energy. Bringing molecules together costs a gas's entropy here, so a barrier from the separate reactants probably grows too fast with temperature, by roughly 15 kJ/mol in 100 K, and these rates give no reliable activation energy."}, "known_errors": "These calculations missed their check against measurements, in every method. On 31 measured rates of molecules in water, ωB97M-V's barriers are 13 kJ/mol (17%) off on average, which is over a hundredfold in rate. It orders 49 of 53 clearly different pairs of molecules' rates rightly, but its differences are about as far off as the measured ones are large. Against 19 etch rates of Si, Ge and their compounds, each taken as one site's barrier, it's 27 kJ/mol (30%) off, and orders only 16 of 21 clear pairs rightly, so it doesn't predict selectivities. Its 22 activation energies are 30 kJ/mol (51%) too low on average. No molecule tested an oxidation, fluoride's attack on Si, or any bond of Si or Ge but Si–O, and nothing tested HfO₂, ZrO₂, a low-k film or any III–V compound but AlN. For Si–O bonds, ωB97M-V's barriers are 13 kJ/mol (19%) too high on average for four methylsiloxanes with H₃O⁺ and OH⁻, but 30 (30%) too low against six etch rates of silica. In our own tests, three new searches in place of the one, with an earlier and less thorough way of following them up, moved 102 barriers by 4 kJ/mol (6%) on average, 13 of them by over 10, and by at most 26. Converging and vibrating the structures again in a triple-zeta basis on every atom moved 21 smaller cases' barriers by 1.2 kJ/mol (1.4%) on average, and by at most 4. The forces leave out the grid's response. Adding it, on a finer grid, moved 34 structures' free energies by 0.3 kJ/mol on average (0.4% of a typical barrier), and by at most 3.", "separate_reactants": {"about": "The zero of every level is the cluster alone at 1 mol/L, and the etchant together with its waters at 1 mol/L, each in the continuum. The etchant's waters are arranged as in a further search, for forms with fewer hydrogen bonds, whose softer vibrations lower the free energy. ", "cluster": {"centre": "Si6", "centre's_charge": 2.15, "centre's_neighbours": [{"atoms": "Si6–O5", "group": "O(Ge), which leaves", "length_ang": 1.58, "bond_order": 0.82, "charge": -0.99, "hydrogen_bonds_accepted": 0}, {"atoms": "Si6–F7", "group": "F", "length_ang": 1.585, "bond_order": 0.66, "charge": -0.57, "hydrogen_bonds_accepted": 0, "angle_from_the_leaving_atom": 110}, {"atoms": "Si6–F8", "group": "F", "length_ang": 1.587, "bond_order": 0.66, "charge": -0.57, "hydrogen_bonds_accepted": 0, "angle_from_the_leaving_atom": 113}, {"atoms": "Si6–F9", "group": "F", "length_ang": 1.586, "bond_order": 0.66, "charge": -0.57, "hydrogen_bonds_accepted": 0, "angle_from_the_leaving_atom": 113}], "highest_filled_eV": -11.85, "lowest_empty_eV": 0.317}, "etchant_with_its_waters": {"molecules": "HF₂⁻ + 3 H₂O", "highest_filled_eV": -11.33, "imaginary_modes_counted_as_real_per_cm": ["52i"]}}, "mechanism": "associative: the centre takes a new group, and the bond breaks afterwards", "lowest_path_found": [{"point": "the reactants' complex", "molecules": "GeSiH₃O₄F₃ + HF₂⁻ + 3 H₂O", "free_energy_at_25_C_kJ_per_mol": {"ωB97M-V": 16.3, "PBE0-D3(BJ)": 10.7, "r²SCAN-D4": 2.7, "LC-ωPBE-D3(BJ)": 19.6, "ωB97M-V in C-PCM": 8.4}, "energy_without_thermal_terms_by_ωB97M-V_kJ_per_mol": -62.2, "centre": "Si6", "centre's_charge": 2.12, "centre's_neighbours": [{"atoms": "Si6–O5", "group": "O(Ge), which leaves", "length_ang": 1.576, "bond_order": 0.84, "charge": -0.99, "hydrogen_bonds_accepted": 0}, {"atoms": "Si6–F7", "group": "F", "length_ang": 1.586, "bond_order": 0.66, "charge": -0.57, "hydrogen_bonds_accepted": 0, "angle_from_the_leaving_atom": 115}, {"atoms": "Si6–F8", "group": "F", "length_ang": 1.587, "bond_order": 0.66, "charge": -0.57, "hydrogen_bonds_accepted": 0, "angle_from_the_leaving_atom": 112}, {"atoms": "Si6–F9", "group": "F", "length_ang": 1.592, "bond_order": 0.65, "charge": -0.57, "hydrogen_bonds_accepted": 0, "angle_from_the_leaving_atom": 111}]}, {"point": "held point 1", "what": "No lower saddle was found for this part, in which Si6–F10 forms. In its place this is the structure relaxed with Si6–F10 held apart, from which DFT falls to the bonded side when it's let go.", "force_left_on_that_bond_eV_per_ang": 0.04, "free_energy_at_25_C_kJ_per_mol": {"ωB97M-V": 24.7, "PBE0-D3(BJ)": 20.1, "r²SCAN-D4": 12.0, "LC-ωPBE-D3(BJ)": 29.2, "ωB97M-V in C-PCM": 17.0}, "energy_without_thermal_terms_by_ωB97M-V_kJ_per_mol": -55.2, "centre": "Si6", "centre's_charge": 2.12, "centre's_neighbours": [{"atoms": "Si6–O5", "group": "O(Ge), which leaves", "length_ang": 1.577, "bond_order": 0.84, "charge": -0.99, "hydrogen_bonds_accepted": 0}, {"atoms": "Si6–F7", "group": "F", "length_ang": 1.596, "bond_order": 0.64, "charge": -0.57, "hydrogen_bonds_accepted": 0, "angle_from_the_leaving_atom": 112}, {"atoms": "Si6–F8", "group": "F", "length_ang": 1.587, "bond_order": 0.66, "charge": -0.57, "hydrogen_bonds_accepted": 0, "angle_from_the_leaving_atom": 115}, {"atoms": "Si6–F9", "group": "F", "length_ang": 1.585, "bond_order": 0.66, "charge": -0.57, "hydrogen_bonds_accepted": 0, "angle_from_the_leaving_atom": 112}, {"atoms": "Si6–F10", "group": "F", "length_ang": 3.279, "bond_order": 0, "charge": -0.63, "hydrogen_bonds_accepted": 2, "angle_from_the_leaving_atom": 79}]}, {"point": "intermediate 1", "what": "an adduct", "molecules": "GeSiH₃O₄F₄⁻ + HF + 3 H₂O", "free_energy_at_25_C_kJ_per_mol": {"ωB97M-V": -23.5, "PBE0-D3(BJ)": -24.9, "r²SCAN-D4": -35.4, "LC-ωPBE-D3(BJ)": -19.4, "ωB97M-V in C-PCM": -28.5}, "energy_without_thermal_terms_by_ωB97M-V_kJ_per_mol": -104.8, "centre": "Si6", "centre's_charge": 2.04, "centre's_neighbours": [{"atoms": "Si6–O5", "group": "O(Ge), which leaves", "length_ang": 1.651, "bond_order": 0.7, "charge": -0.99, "hydrogen_bonds_accepted": 0}, {"atoms": "Si6–F7", "group": "F", "length_ang": 1.707, "bond_order": 0.5, "charge": -0.61, "hydrogen_bonds_accepted": 1, "angle_from_the_leaving_atom": 90}, {"atoms": "Si6–F8", "group": "F", "length_ang": 1.643, "bond_order": 0.58, "charge": -0.59, "hydrogen_bonds_accepted": 1, "angle_from_the_leaving_atom": 119}, {"atoms": "Si6–F9", "group": "F", "length_ang": 1.633, "bond_order": 0.6, "charge": -0.6, "hydrogen_bonds_accepted": 0, "angle_from_the_leaving_atom": 121}, {"atoms": "Si6–F11", "group": "F", "length_ang": 1.693, "bond_order": 0.52, "charge": -0.63, "hydrogen_bonds_accepted": 0, "angle_from_the_leaving_atom": 93}]}, {"point": "saddle 1", "what": "Between the two ends of its descents, Si6–F11 forms, H19 moves from O14 to O12, H22 moves from F11 to O13, H23 moves from O12 to O5 and H24 moves from O13 to O14.", "unstable_mode_per_cm": "72i", "that_mode_mostly_changes": ["Si6–F11"], "free_energy_at_25_C_kJ_per_mol": {"ωB97M-V": -1.0, "PBE0-D3(BJ)": 8.0, "r²SCAN-D4": -9.2, "LC-ωPBE-D3(BJ)": 8.9, "ωB97M-V in C-PCM": -1.7}, "energy_without_thermal_terms_by_ωB97M-V_kJ_per_mol": -88.3, "centre": "Si6", "centre's_charge": 2.01, "centre's_neighbours": [{"atoms": "Si6–O5", "group": "O(Ge), which leaves", "length_ang": 1.716, "bond_order": 0.6, "charge": -0.96, "hydrogen_bonds_accepted": 1}, {"atoms": "Si6–F7", "group": "F", "length_ang": 1.667, "bond_order": 0.56, "charge": -0.63, "hydrogen_bonds_accepted": 0, "angle_from_the_leaving_atom": 163}, {"atoms": "Si6–F8", "group": "F", "length_ang": 1.69, "bond_order": 0.52, "charge": -0.62, "hydrogen_bonds_accepted": 0, "angle_from_the_leaving_atom": 90}, {"atoms": "Si6–F9", "group": "F", "length_ang": 1.669, "bond_order": 0.54, "charge": -0.63, "hydrogen_bonds_accepted": 0, "angle_from_the_leaving_atom": 89}, {"atoms": "Si6–F10", "group": "F", "length_ang": 1.648, "bond_order": 0.56, "charge": -0.62, "hydrogen_bonds_accepted": 0, "angle_from_the_leaving_atom": 100}, {"atoms": "Si6–F11", "group": "FH", "length_ang": 2.293, "bond_order": 0.17, "charge": -0.52, "hydrogen_bonds_accepted": 0, "angle_from_the_leaving_atom": 84}], "other_changing_bonds": [{"atoms": "F11–H22", "length_ang": 1.035, "bond_order": 0.52}, {"atoms": "O13–H22", "length_ang": 1.364, "bond_order": 0.29}], "other_imaginary_modes_counted_as_real_per_cm": ["26i"]}, {"point": "intermediate 2", "what": "an adduct", "molecules": "GeSiH₄O₄F₅⁻ + 3 H₂O", "free_energy_at_25_C_kJ_per_mol": {"ωB97M-V": -45.6, "PBE0-D3(BJ)": -31.5, "r²SCAN-D4": -49.8, "LC-ωPBE-D3(BJ)": -33.1, "ωB97M-V in C-PCM": -47.9}, "energy_without_thermal_terms_by_ωB97M-V_kJ_per_mol": -142.7, "centre": "Si6", "centre's_charge": 2.01, "centre's_neighbours": [{"atoms": "Si6–O5", "group": "OH(Ge), which leaves", "length_ang": 1.878, "bond_order": 0.4, "charge": -0.8, "hydrogen_bonds_accepted": 0}, {"atoms": "Si6–F7", "group": "F", "length_ang": 1.676, "bond_order": 0.54, "charge": -0.64, "hydrogen_bonds_accepted": 0, "angle_from_the_leaving_atom": 178}, {"atoms": "Si6–F8", "group": "F", "length_ang": 1.703, "bond_order": 0.49, "charge": -0.63, "hydrogen_bonds_accepted": 0, "angle_from_the_leaving_atom": 85}, {"atoms": "Si6–F9", "group": "F", "length_ang": 1.683, "bond_order": 0.52, "charge": -0.65, "hydrogen_bonds_accepted": 0, "angle_from_the_leaving_atom": 87}, {"atoms": "Si6–F10", "group": "F", "length_ang": 1.689, "bond_order": 0.52, "charge": -0.65, "hydrogen_bonds_accepted": 0, "angle_from_the_leaving_atom": 89}, {"atoms": "Si6–F11", "group": "F", "length_ang": 1.72, "bond_order": 0.48, "charge": -0.62, "hydrogen_bonds_accepted": 1, "angle_from_the_leaving_atom": 88}]}, {"point": "saddle 2", "what": "Between the two ends of its descents, Si6–O5 breaks.", "unstable_mode_per_cm": "53i", "that_mode_mostly_changes": ["O5–Si6"], "free_energy_at_25_C_kJ_per_mol": {"ωB97M-V": -21.7, "PBE0-D3(BJ)": -14.5, "r²SCAN-D4": -28.6, "LC-ωPBE-D3(BJ)": -7.8, "ωB97M-V in C-PCM": -26.6}, "energy_without_thermal_terms_by_ωB97M-V_kJ_per_mol": -114.1, "centre": "Si6", "centre's_charge": 2.08, "centre's_neighbours": [{"atoms": "Si6–O5", "group": "OH(Ge), which leaves", "length_ang": 3.148, "bond_order": 0.04, "charge": -0.88, "hydrogen_bonds_accepted": 0}, {"atoms": "Si6–F7", "group": "F", "length_ang": 1.689, "bond_order": 0.53, "charge": -0.61, "hydrogen_bonds_accepted": 1, "angle_from_the_leaving_atom": 82}, {"atoms": "Si6–F8", "group": "F", "length_ang": 1.618, "bond_order": 0.6, "charge": -0.6, "hydrogen_bonds_accepted": 0, "angle_from_the_leaving_atom": 177}, {"atoms": "Si6–F9", "group": "F", "length_ang": 1.662, "bond_order": 0.56, "charge": -0.63, "hydrogen_bonds_accepted": 0, "angle_from_the_leaving_atom": 86}, {"atoms": "Si6–F10", "group": "F", "length_ang": 1.646, "bond_order": 0.58, "charge": -0.6, "hydrogen_bonds_accepted": 1, "angle_from_the_leaving_atom": 73}, {"atoms": "Si6–F11", "group": "F", "length_ang": 1.651, "bond_order": 0.57, "charge": -0.59, "hydrogen_bonds_accepted": 1, "angle_from_the_leaving_atom": 70}], "other_imaginary_modes_counted_as_real_per_cm": ["26i"]}, {"point": "the products' complex", "molecules": "SiH₂OF₅⁻ + GeH₄O₄ + 2 H₂O", "free_energy_at_25_C_kJ_per_mol": {"ωB97M-V": -46.7, "PBE0-D3(BJ)": -35.3, "r²SCAN-D4": -53.6, "LC-ωPBE-D3(BJ)": -33.9, "ωB97M-V in C-PCM": -44.7}, "energy_without_thermal_terms_by_ωB97M-V_kJ_per_mol": -147.4, "centre": "Si6", "centre's_charge": 2.01, "centre's_neighbours": [{"atoms": "Si6–O5", "group": "OH(Ge), which leaves", "length_ang": 3.927, "bond_order": 0, "charge": -0.88, "hydrogen_bonds_accepted": 0}, {"atoms": "Si6–F7", "group": "F", "length_ang": 1.672, "bond_order": 0.54, "charge": -0.64, "hydrogen_bonds_accepted": 0}, {"atoms": "Si6–F8", "group": "F", "length_ang": 1.679, "bond_order": 0.53, "charge": -0.65, "hydrogen_bonds_accepted": 0}, {"atoms": "Si6–F9", "group": "F", "length_ang": 1.72, "bond_order": 0.47, "charge": -0.59, "hydrogen_bonds_accepted": 2}, {"atoms": "Si6–F10", "group": "F", "length_ang": 1.714, "bond_order": 0.49, "charge": -0.61, "hydrogen_bonds_accepted": 1}, {"atoms": "Si6–F11", "group": "F", "length_ang": 1.679, "bond_order": 0.53, "charge": -0.64, "hydrogen_bonds_accepted": 0}, {"atoms": "Si6–O14", "group": "OH₂", "length_ang": 1.891, "bond_order": 0.4, "charge": -0.7, "hydrogen_bonds_accepted": 0}]}], "barrier": {"at_25_C_kJ_per_mol": {"ωB97M-V": 24.7, "PBE0-D3(BJ)": 33.0, "r²SCAN-D4": 26.2, "LC-ωPBE-D3(BJ)": 29.2, "ωB97M-V in C-PCM": 26.8}, "range_over_the_methods_kJ_per_mol": 8.3, "that_range_as_percent_of_ωB97M-V's_barrier": 34, "by_ωB97M-V_it_runs": "from the separate reactants to held point 1", "its_parts_by_ωB97M-V_kJ_per_mol": {"energy_in_a_vacuum": -112.0, "the_continuum": 56.8, "zero_point_energy": 11.7, "thermal_enthalpy": -7.8, "minus_T_times_entropy": 76.0}, "the_same_rise_by_the_structures'_B3LYP-D4_kJ_per_mol": 11.6}, "rates": [{"celsius": 25, "barrier_by_ωB97M-V_kJ_per_mol": 24.7, "log10_of_the_rate_per_second_with_1_mol_per_L_of_etchant": {"ωB97M-V": 8.5, "PBE0-D3(BJ)": 7.0, "r²SCAN-D4": 8.2, "LC-ωPBE-D3(BJ)": 7.7, "ωB97M-V in C-PCM": 8.1}, "log10_of_the_dilute_rate_constant_from_the_separate_reactants_by_ωB97M-V_L_per_mol_s": 8.5}, {"celsius": 80, "barrier_by_ωB97M-V_kJ_per_mol": 38.2, "log10_of_the_rate_per_second_with_1_mol_per_L_of_etchant": {"ωB97M-V": 7.2, "PBE0-D3(BJ)": 7.9, "r²SCAN-D4": 8.9, "LC-ωPBE-D3(BJ)": 6.5, "ωB97M-V in C-PCM": 8.4}}], "another_path": {"mechanism": "associative: the centre takes a new group, and the bond breaks afterwards", "points": ["the reactants' complex", "held point 1", "intermediate 1", {"point": "saddle 3", "what": "Between the two ends of its descents, Si6–F11 forms and H18 moves from F11 to O14.", "unstable_mode_per_cm": "86i", "that_mode_mostly_changes": ["Si6–F11", "F11–H18"], "free_energy_at_25_C_kJ_per_mol": {"ωB97M-V": 2.1, "PBE0-D3(BJ)": 7.7, "r²SCAN-D4": -11.9, "LC-ωPBE-D3(BJ)": 10.5, "ωB97M-V in C-PCM": -0.8}, "energy_without_thermal_terms_by_ωB97M-V_kJ_per_mol": -88.8, "centre": "Si6", "centre's_charge": 2.02, "centre's_neighbours": [{"atoms": "Si6–O5", "group": "O(Ge), which leaves", "length_ang": 1.701, "bond_order": 0.63, "charge": -0.96, "hydrogen_bonds_accepted": 1}, {"atoms": "Si6–F7", "group": "F", "length_ang": 1.67, "bond_order": 0.54, "charge": -0.63, "hydrogen_bonds_accepted": 0, "angle_from_the_leaving_atom": 89}, {"atoms": "Si6–F8", "group": "F", "length_ang": 1.633, "bond_order": 0.58, "charge": -0.61, "hydrogen_bonds_accepted": 0, "angle_from_the_leaving_atom": 105}, {"atoms": "Si6–F9", "group": "F", "length_ang": 1.699, "bond_order": 0.51, "charge": -0.62, "hydrogen_bonds_accepted": 0, "angle_from_the_leaving_atom": 89}, {"atoms": "Si6–F10", "group": "F", "length_ang": 1.655, "bond_order": 0.58, "charge": -0.61, "hydrogen_bonds_accepted": 0, "angle_from_the_leaving_atom": 153}, {"atoms": "Si6–F11", "group": "F", "length_ang": 2.721, "bond_order": 0.08, "charge": -0.62, "hydrogen_bonds_accepted": 2, "angle_from_the_leaving_atom": 77}], "other_changing_bonds": [{"atoms": "F11–H18", "length_ang": 1.222, "bond_order": 0.34}, {"atoms": "O14–H18", "length_ang": 1.141, "bond_order": 0.49}]}, {"point": "intermediate 3", "what": "an adduct", "molecules": "GeSiH₃O₄F₅²⁻ + H₃O⁺ + 2 H₂O", "free_energy_at_25_C_kJ_per_mol": {"ωB97M-V": -27.7, "PBE0-D3(BJ)": -16.9, "r²SCAN-D4": -38.2, "LC-ωPBE-D3(BJ)": -16.9, "ωB97M-V in C-PCM": -23.0}, "energy_without_thermal_terms_by_ωB97M-V_kJ_per_mol": -127.3, "centre": "Si6", "centre's_charge": 1.98, "centre's_neighbours": [{"atoms": "Si6–O5", "group": "O(Ge), which leaves", "length_ang": 1.805, "bond_order": 0.49, "charge": -0.93, "hydrogen_bonds_accepted": 1}, {"atoms": "Si6–F7", "group": "F", "length_ang": 1.693, "bond_order": 0.52, "charge": -0.65, "hydrogen_bonds_accepted": 0, "angle_from_the_leaving_atom": 179}, {"atoms": "Si6–F8", "group": "F", "length_ang": 1.718, "bond_order": 0.48, "charge": -0.63, "hydrogen_bonds_accepted": 0, "angle_from_the_leaving_atom": 89}, {"atoms": "Si6–F9", "group": "F", "length_ang": 1.695, "bond_order": 0.51, "charge": -0.65, "hydrogen_bonds_accepted": 0, "angle_from_the_leaving_atom": 91}, {"atoms": "Si6–F10", "group": "F", "length_ang": 1.715, "bond_order": 0.48, "charge": -0.61, "hydrogen_bonds_accepted": 1, "angle_from_the_leaving_atom": 89}, {"atoms": "Si6–F11", "group": "F", "length_ang": 1.729, "bond_order": 0.47, "charge": -0.62, "hydrogen_bonds_accepted": 1, "angle_from_the_leaving_atom": 90}]}, {"point": "saddle 4", "what": "Between the two ends of its descents, H20 moves from O14 to O5.", "unstable_mode_per_cm": "522i", "that_mode_mostly_changes": ["O5–H20", "O14–H20"], "free_energy_at_25_C_kJ_per_mol": {"ωB97M-V": -36.4, "PBE0-D3(BJ)": -26.3, "r²SCAN-D4": -48.2, "LC-ωPBE-D3(BJ)": -26.1, "ωB97M-V in C-PCM": -34.9}, "energy_without_thermal_terms_by_ωB97M-V_kJ_per_mol": -128.6, "note": "By ωB97M-V, with the thermal terms, it lies under a neighbouring minimum, and so is no barrier from that side.", "centre": "Si6", "centre's_charge": 1.99, "centre's_neighbours": [{"atoms": "Si6–O5", "group": "O(Ge), which leaves", "length_ang": 1.836, "bond_order": 0.46, "charge": -0.88, "hydrogen_bonds_accepted": 1}, {"atoms": "Si6–F7", "group": "F", "length_ang": 1.685, "bond_order": 0.53, "charge": -0.64, "hydrogen_bonds_accepted": 0, "angle_from_the_leaving_atom": 179}, {"atoms": "Si6–F8", "group": "F", "length_ang": 1.713, "bond_order": 0.48, "charge": -0.63, "hydrogen_bonds_accepted": 0, "angle_from_the_leaving_atom": 88}, {"atoms": "Si6–F9", "group": "F", "length_ang": 1.689, "bond_order": 0.52, "charge": -0.65, "hydrogen_bonds_accepted": 0, "angle_from_the_leaving_atom": 90}, {"atoms": "Si6–F10", "group": "F", "length_ang": 1.708, "bond_order": 0.49, "charge": -0.61, "hydrogen_bonds_accepted": 1, "angle_from_the_leaving_atom": 88}, {"atoms": "Si6–F11", "group": "F", "length_ang": 1.721, "bond_order": 0.48, "charge": -0.62, "hydrogen_bonds_accepted": 1, "angle_from_the_leaving_atom": 89}], "other_changing_bonds": [{"atoms": "O5–H20", "length_ang": 1.249, "bond_order": 0.38}, {"atoms": "O14–H20", "length_ang": 1.178, "bond_order": 0.45}]}, "intermediate 2", "saddle 2", "the products' complex"], "barrier_at_25_C_kJ_per_mol": {"ωB97M-V": 25.6, "PBE0-D3(BJ)": 32.6, "r²SCAN-D4": 23.5, "LC-ωPBE-D3(BJ)": 29.9, "ωB97M-V in C-PCM": 27.7}}, "a_third_path": {"mechanism": "associative: the centre takes a new group, and the bond breaks afterwards", "points": ["the reactants' complex", "held point 1", "intermediate 1", {"point": "saddle 5", "what": "Between the two ends of its descents, Si6–O12 forms.", "unstable_mode_per_cm": "71i", "that_mode_mostly_changes": ["Si6–O12"], "free_energy_at_25_C_kJ_per_mol": {"ωB97M-V": 0.1, "PBE0-D3(BJ)": 6.8, "r²SCAN-D4": -6.5, "LC-ωPBE-D3(BJ)": 10.3, "ωB97M-V in C-PCM": -7.6}, "energy_without_thermal_terms_by_ωB97M-V_kJ_per_mol": -91.9, "centre": "Si6", "centre's_charge": 2.03, "centre's_neighbours": [{"atoms": "Si6–O5", "group": "O(Ge), which leaves", "length_ang": 1.697, "bond_order": 0.64, "charge": -0.96, "hydrogen_bonds_accepted": 1}, {"atoms": "Si6–F7", "group": "F", "length_ang": 1.698, "bond_order": 0.51, "charge": -0.62, "hydrogen_bonds_accepted": 0, "angle_from_the_leaving_atom": 90}, {"atoms": "Si6–F8", "group": "F", "length_ang": 1.674, "bond_order": 0.54, "charge": -0.63, "hydrogen_bonds_accepted": 0, "angle_from_the_leaving_atom": 88}, {"atoms": "Si6–F9", "group": "F", "length_ang": 1.652, "bond_order": 0.58, "charge": -0.61, "hydrogen_bonds_accepted": 0, "angle_from_the_leaving_atom": 149}, {"atoms": "Si6–F10", "group": "F", "length_ang": 1.632, "bond_order": 0.59, "charge": -0.61, "hydrogen_bonds_accepted": 0, "angle_from_the_leaving_atom": 107}, {"atoms": "Si6–O12", "group": "OH₂", "length_ang": 2.862, "bond_order": 0.07, "charge": -0.75, "hydrogen_bonds_accepted": 1, "angle_from_the_leaving_atom": 75}]}, {"point": "intermediate 4", "what": "an adduct", "molecules": "GeSiH₅O₅F₄⁻ + HF + 2 H₂O", "free_energy_at_25_C_kJ_per_mol": {"ωB97M-V": -21.7, "PBE0-D3(BJ)": -11.7, "r²SCAN-D4": -28.6, "LC-ωPBE-D3(BJ)": -13.8, "ωB97M-V in C-PCM": -28.2}, "energy_without_thermal_terms_by_ωB97M-V_kJ_per_mol": -114.0, "centre": "Si6", "centre's_charge": 1.98, "centre's_neighbours": [{"atoms": "Si6–O5", "group": "O(Ge), which leaves", "length_ang": 1.808, "bond_order": 0.48, "charge": -0.91, "hydrogen_bonds_accepted": 1}, {"atoms": "Si6–F7", "group": "F", "length_ang": 1.678, "bond_order": 0.52, "charge": -0.64, "hydrogen_bonds_accepted": 0, "angle_from_the_leaving_atom": 89}, {"atoms": "Si6–F8", "group": "F", "length_ang": 1.684, "bond_order": 0.53, "charge": -0.64, "hydrogen_bonds_accepted": 0, "angle_from_the_leaving_atom": 91}, {"atoms": "Si6–F9", "group": "F", "length_ang": 1.707, "bond_order": 0.48, "charge": -0.63, "hydrogen_bonds_accepted": 0, "angle_from_the_leaving_atom": 88}, {"atoms": "Si6–F11", "group": "F", "length_ang": 1.687, "bond_order": 0.53, "charge": -0.64, "hydrogen_bonds_accepted": 0, "angle_from_the_leaving_atom": 177}, {"atoms": "Si6–O12", "group": "OH₂", "length_ang": 1.874, "bond_order": 0.42, "charge": -0.72, "hydrogen_bonds_accepted": 0, "angle_from_the_leaving_atom": 89}]}, {"point": "saddle 6", "what": "Between the two ends of its descents, H19 moves from O13 to O5.", "unstable_mode_per_cm": "476i", "that_mode_mostly_changes": ["O5–H19", "O13–H19"], "free_energy_at_25_C_kJ_per_mol": {"ωB97M-V": -13.4, "PBE0-D3(BJ)": -10.4, "r²SCAN-D4": -30.4, "LC-ωPBE-D3(BJ)": -11.7, "ωB97M-V in C-PCM": -15.3}, "energy_without_thermal_terms_by_ωB97M-V_kJ_per_mol": -101.9, "centre": "Si6", "centre's_charge": 1.98, "centre's_neighbours": [{"atoms": "Si6–O5", "group": "O(Ge), which leaves", "length_ang": 1.797, "bond_order": 0.48, "charge": -0.88, "hydrogen_bonds_accepted": 1}, {"atoms": "Si6–F7", "group": "F", "length_ang": 1.68, "bond_order": 0.53, "charge": -0.64, "hydrogen_bonds_accepted": 0, "angle_from_the_leaving_atom": 173}, {"atoms": "Si6–F8", "group": "F", "length_ang": 1.681, "bond_order": 0.52, "charge": -0.64, "hydrogen_bonds_accepted": 0, "angle_from_the_leaving_atom": 88}, {"atoms": "Si6–F9", "group": "F", "length_ang": 1.708, "bond_order": 0.49, "charge": -0.63, "hydrogen_bonds_accepted": 0, "angle_from_the_leaving_atom": 88}, {"atoms": "Si6–F10", "group": "F", "length_ang": 1.678, "bond_order": 0.54, "charge": -0.64, "hydrogen_bonds_accepted": 0, "angle_from_the_leaving_atom": 93}, {"atoms": "Si6–O12", "group": "OH₂", "length_ang": 1.887, "bond_order": 0.41, "charge": -0.72, "hydrogen_bonds_accepted": 0, "angle_from_the_leaving_atom": 87}], "other_changing_bonds": [{"atoms": "O5–H19", "length_ang": 1.222, "bond_order": 0.39}, {"atoms": "O13–H19", "length_ang": 1.191, "bond_order": 0.43}]}, {"point": "intermediate 5", "what": "an adduct", "molecules": "GeSiH₆O₅F₄ + F⁻ + 2 H₂O", "free_energy_at_25_C_kJ_per_mol": {"ωB97M-V": -19.6, "PBE0-D3(BJ)": -13.7, "r²SCAN-D4": -31.8, "LC-ωPBE-D3(BJ)": -15.5, "ωB97M-V in C-PCM": -24.2}, "energy_without_thermal_terms_by_ωB97M-V_kJ_per_mol": -110.3, "centre": "Si6", "centre's_charge": 1.99, "centre's_neighbours": [{"atoms": "Si6–O5", "group": "OH(Ge), which leaves", "length_ang": 1.871, "bond_order": 0.41, "charge": -0.81, "hydrogen_bonds_accepted": 0}, {"atoms": "Si6–F7", "group": "F", "length_ang": 1.669, "bond_order": 0.54, "charge": -0.63, "hydrogen_bonds_accepted": 0, "angle_from_the_leaving_atom": 177}, {"atoms": "Si6–F8", "group": "F", "length_ang": 1.674, "bond_order": 0.53, "charge": -0.64, "hydrogen_bonds_accepted": 0, "angle_from_the_leaving_atom": 87}, {"atoms": "Si6–F9", "group": "F", "length_ang": 1.689, "bond_order": 0.5, "charge": -0.62, "hydrogen_bonds_accepted": 0, "angle_from_the_leaving_atom": 86}, {"atoms": "Si6–F10", "group": "F", "length_ang": 1.671, "bond_order": 0.54, "charge": -0.63, "hydrogen_bonds_accepted": 0, "angle_from_the_leaving_atom": 89}, {"atoms": "Si6–O12", "group": "OH₂", "length_ang": 1.861, "bond_order": 0.43, "charge": -0.72, "hydrogen_bonds_accepted": 0, "angle_from_the_leaving_atom": 88}], "imaginary_modes_counted_as_real_per_cm": ["7i"]}, {"point": "saddle 7", "what": "Between the two ends of its descents, Si6–O5 breaks and H19 moves from O12 to F11.", "unstable_mode_per_cm": "45i", "that_mode_mostly_changes": ["O5–Si6"], "free_energy_at_25_C_kJ_per_mol": {"ωB97M-V": 3.2, "PBE0-D3(BJ)": 7.1, "r²SCAN-D4": -7.2, "LC-ωPBE-D3(BJ)": 11.6, "ωB97M-V in C-PCM": -2.0}, "energy_without_thermal_terms_by_ωB97M-V_kJ_per_mol": -84.8, "centre": "Si6", "centre's_charge": 2.04, "centre's_neighbours": [{"atoms": "Si6–O5", "group": "OH(Ge), which leaves", "length_ang": 2.809, "bond_order": 0.07, "charge": -0.84, "hydrogen_bonds_accepted": 0}, {"atoms": "Si6–F7", "group": "F", "length_ang": 1.631, "bond_order": 0.59, "charge": -0.61, "hydrogen_bonds_accepted": 0, "angle_from_the_leaving_atom": 175}, {"atoms": "Si6–F8", "group": "F", "length_ang": 1.697, "bond_order": 0.51, "charge": -0.61, "hydrogen_bonds_accepted": 1, "angle_from_the_leaving_atom": 86}, {"atoms": "Si6–F9", "group": "F", "length_ang": 1.668, "bond_order": 0.54, "charge": -0.63, "hydrogen_bonds_accepted": 0, "angle_from_the_leaving_atom": 82}, {"atoms": "Si6–F10", "group": "F", "length_ang": 1.651, "bond_order": 0.58, "charge": -0.61, "hydrogen_bonds_accepted": 0, "angle_from_the_leaving_atom": 72}, {"atoms": "Si6–O12", "group": "OH", "length_ang": 1.695, "bond_order": 0.63, "charge": -0.83, "hydrogen_bonds_accepted": 1, "angle_from_the_leaving_atom": 79}], "other_changing_bonds": [{"atoms": "F11–H19", "length_ang": 1.052, "bond_order": 0.5}, {"atoms": "O12–H19", "length_ang": 1.323, "bond_order": 0.31}]}, "the products' complex"], "barrier_at_25_C_kJ_per_mol": {"ωB97M-V": 26.7, "PBE0-D3(BJ)": 32.0, "r²SCAN-D4": 28.9, "LC-ωPBE-D3(BJ)": 31.0, "ωB97M-V in C-PCM": 26.4}}, "net_reaction": {"about": "That bond's reaction with the neutral reagent, between separate molecules in the continuum with no explicit water, each at 1 mol/L but for water, which is pure. Against eight measured equilibria, ωB97M-V's net reactions are 28 kJ/mol (109%) too favourable for the four in which HF replaces a borate's OH, and 6 (47%) off on average for the rest. Against the NBS tables (Wagman et al., J. Phys. Chem. Ref. Data 11, Suppl. 2, 1982), ωB97M-V in SMD hydrates a lone HF 14 kJ/mol (43%) too weakly, and a water 4 kJ/mol (16%) too strongly, which by itself makes the side with HF too high.", "smiles": "F + [OH][Ge]([OH])([OH])[O][Si](F)(F)F >> F[Si](F)(F)F + [OH][Ge]([OH])([OH])[OH]", "free_energy_at_25_C_kJ_per_mol": {"ωB97M-V": -15.2, "PBE0-D3(BJ)": -14.6, "r²SCAN-D4": -19.8, "LC-ωPBE-D3(BJ)": -11.6, "CCSD(T)": -18.0, "ωB97M-V in C-PCM": -12.3}, "energy_without_thermal_terms_by_ωB97M-V_kJ_per_mol": -7.1}, "other_saddles_or_held_points": {"about": "These are the structures' own B3LYP-D4 energies, with no thermal terms, above the reactants' complex. None is on the paths above.", "list": [{"between": ["the products' complex", "intermediate 4"], "is_a_saddle": true, "energy_kJ_per_mol": 5.6, "changing_bonds_ang": ["O–Si 2.38", "F–H 1.07", "O–H 1.55", "O–H 1.02", "O–H 1.30"]}]}, "starts_in_the_search": 9124, "doubts": ["Some of these results are doubtful; see the notes after them."], "series": ["SiF₃ bound to a glass's dopant through O, in which what changes is the group that leaves", "SiF₃–OGe(OH)₃ with each etchant"], "structures_ang": {"the separate cluster": ["O -0.639 -1.499 -1.902", "Ge 0.127 -1.012 -0.395", "O -0.055 -2.439 0.616", "O 1.752 -0.330 -0.516", "O -0.787 0.347 0.323", "Si -0.671 1.840 0.829", "F -2.100 2.400 1.221", "F -0.073 2.823 -0.263", "F 0.247 1.987 2.114", "H -0.573 -0.823 -2.597", "H 0.378 -2.349 1.482", "H 2.395 -0.945 -0.910"], "the reactants' complex": ["O 0.862 -1.488 0.434", "Ge 0.450 -0.720 -1.107", "O -0.604 -1.772 -2.031", "O 1.808 -0.285 -2.126", "O -0.433 0.799 -0.710", "Si -1.195 1.620 0.398", "F -0.868 1.205 1.893", "F -0.936 3.180 0.264", "F -2.772 1.448 0.256", "F 2.322 0.059 1.900", "F 1.888 2.155 1.096", "O 2.738 2.118 -1.424", "O -2.850 -2.072 -0.581", "O -1.492 -2.043 1.790", "H 1.451 -0.913 1.007", "H -1.466 -1.922 -1.546", "H 2.179 0.615 -1.888", "H 2.102 1.137 1.502", "H 2.279 2.813 -1.920", "H 2.409 2.202 -0.495", "H -2.446 -2.060 0.324", "H -3.375 -1.258 -0.635", "H -0.600 -1.899 1.394", "H -1.450 -2.918 2.204"], "held point 1": ["O 0.853 -1.562 0.866", "Ge 0.809 -1.063 -0.825", "O 0.549 -2.442 -1.876", "O 2.226 -0.225 -1.430", "O -0.584 0.081 -0.989", "Si -2.101 0.291 -0.610", "F -3.061 -0.614 -1.507", "F -2.465 -0.089 0.887", "F -2.578 1.780 -0.866", "F -0.645 2.368 1.468", "F 0.532 3.387 -0.208", "O 2.700 1.814 0.230", "O 1.162 0.679 2.317", "O -1.885 -3.524 -1.384", "H 0.956 -0.777 1.473", "H -0.333 -2.870 -1.705", "H 2.459 0.556 -0.844", "H -0.063 2.901 0.599", "H 1.993 2.460 -0.001", "H 2.366 1.410 1.060", "H 1.246 0.678 3.282", "H 0.425 1.310 2.097", "H -2.562 -2.863 -1.600", "H -1.998 -3.686 -0.434"], "intermediate 1": ["O 1.971 0.188 1.337", "Ge 1.908 0.053 -0.449", "O 3.278 -0.852 -1.115", "O 1.905 1.680 -1.113", "O 0.437 -0.778 -0.960", "Si -0.227 -2.231 -0.541", "F -1.639 -1.855 -1.425", "F -1.150 -2.336 0.814", "F -0.043 -3.555 -1.478", "F 0.138 3.254 -0.004", "F 1.122 -2.701 0.367", "O -0.625 0.143 2.369", "O -2.613 0.685 -1.444", "O -1.662 1.922 0.699", "H 2.422 -0.569 1.747", "H 4.122 -0.383 -1.006", "H 1.237 2.284 -0.685", "H -0.750 2.598 0.340", "H -0.937 -0.743 2.115", "H 0.320 0.159 2.092", "H -2.294 -0.243 -1.461", "H -3.580 0.622 -1.439", "H -1.308 1.227 1.334", "H -2.034 1.433 -0.094"], "saddle 1": ["O -2.512 0.979 -0.692", "Ge -1.366 -0.308 -1.138", "O -0.263 0.225 -2.423", "O -2.474 -1.516 -1.817", "O -0.525 -0.791 0.336", "Si 0.355 -2.235 0.630", "F 1.594 -3.340 0.780", "F 0.308 -2.585 -1.023", "F 0.711 -1.664 2.158", "F -0.879 -3.237 1.066", "F 2.169 -0.957 0.050", "O -0.791 1.097 2.263", "O 1.832 1.220 -0.896", "O 0.499 2.849 0.656", "H -2.088 1.676 -0.166", "H 0.545 0.631 -2.036", "H -2.007 -2.325 -2.081", "H -0.184 3.312 0.147", "H 0.004 2.265 1.290", "H -0.275 0.868 3.050", "H 2.661 1.640 -1.177", "H 2.022 -0.007 -0.332", "H -0.683 0.328 1.648", "H 1.348 1.875 -0.293"], "intermediate 2": ["O -2.210 1.304 -0.691", "Ge -1.286 -0.120 -1.180", "O -0.051 0.257 -2.385", "O -2.475 -1.247 -1.827", "O -0.532 -0.755 0.342", "Si 0.496 -2.320 0.493", "F 1.434 -3.706 0.569", "F 0.117 -2.547 -1.152", "F 0.770 -1.896 2.098", "F -0.902 -3.160 0.930", "F 1.868 -1.391 0.030", "O -0.700 0.903 2.293", "O 1.910 1.207 -0.711", "O -0.088 2.757 0.411", "H -1.590 1.981 -0.328", "H 0.727 0.685 -1.949", "H -2.073 -2.116 -1.997", "H -0.450 1.712 1.783", "H 0.107 3.704 0.464", "H 0.011 0.771 2.939", "H 2.802 1.489 -0.962", "H 2.001 0.299 -0.342", "H -0.592 -0.137 1.160", "H 0.706 2.327 0.012"], "saddle 2": ["O 2.547 1.494 -0.281", "Ge 1.541 0.096 -0.642", "O 2.541 -0.862 -1.749", "O 1.213 -0.758 0.903", "O 0.001 0.428 -1.454", "Si -1.407 -2.387 -1.485", "F -0.872 -2.409 0.116", "F -2.071 -3.861 -1.443", "F -1.779 -2.051 -3.070", "F -2.548 -1.295 -1.020", "F 0.174 -2.547 -1.933", "O 1.275 3.144 1.449", "O -0.191 1.046 2.450", "O -1.918 1.218 0.292", "H 2.096 2.135 0.336", "H 2.036 -1.623 -2.085", "H 0.523 -1.441 0.768", "H -2.414 0.388 0.199", "H 0.661 3.730 0.981", "H -0.333 0.822 3.382", "H 0.352 0.319 2.064", "H -1.445 1.144 1.151", "H -0.683 0.790 -0.827", "H 0.701 2.479 1.899"], "the products' complex": ["O -2.908 -2.923 0.270", "Ge -1.612 -1.740 0.504", "O -0.774 -1.608 -1.061", "O -0.512 -2.373 1.739", "O -2.322 -0.174 0.955", "Si 0.041 2.275 -1.003", "F -1.449 2.996 -0.764", "F 0.853 3.484 -0.166", "F -0.090 1.369 0.452", "F -0.688 0.967 -1.836", "F 0.328 3.047 -2.467", "O 1.376 -0.388 1.991", "O 1.949 -1.080 -0.645", "O 1.706 1.409 -1.237", "H -3.298 -3.229 1.106", "H -0.825 -0.688 -1.412", "H 0.194 -1.709 1.942", "H 1.792 0.405 -1.031", "H 0.933 0.401 1.620", "H 1.834 -0.095 2.794", "H 2.102 1.563 -2.110", "H 1.967 -0.997 0.333", "H -1.649 0.532 0.857", "H 1.054 -1.444 -0.831"], "saddle 3": ["O 0.846 -1.631 -0.566", "Ge -0.870 -1.401 -0.169", "O -1.638 -2.861 0.494", "O -1.657 -1.095 -1.727", "O -1.040 0.025 0.869", "Si -0.433 0.208 2.447", "F -0.496 1.864 2.235", "F -1.742 0.073 3.413", "F -0.028 -1.442 2.457", "F 0.786 0.439 3.542", "F 1.825 0.304 0.931", "O 1.600 -0.092 -2.769", "O -1.049 2.281 -0.694", "O 1.525 1.775 -0.891", "H 1.367 -1.020 0.021", "H -1.367 -2.992 1.419", "H -2.625 -1.158 -1.675", "H 1.678 1.098 0.015", "H 1.353 -0.791 -2.120", "H 2.483 -0.335 -3.086", "H -1.508 2.033 -1.511", "H -1.177 1.513 -0.085", "H 1.612 1.156 -1.680", "H 0.553 2.049 -0.873"], "intermediate 3": ["O 1.143 -2.638 -1.724", "Ge 0.968 -1.958 -0.087", "O 2.373 -2.534 0.838", "O -0.519 -2.684 0.550", "O 0.844 -0.196 -0.211", "Si 1.119 0.928 1.175", "F 1.341 1.990 2.475", "F 1.207 -0.423 2.232", "F 2.793 0.860 0.918", "F 0.990 2.249 0.087", "F -0.588 1.005 1.440", "O -2.376 -0.612 0.304", "O -0.992 2.909 -1.581", "O -1.056 0.350 -1.747", "H 1.936 -2.312 -2.179", "H 2.426 -2.022 1.665", "H -1.273 -2.052 0.488", "H -1.780 0.000 -1.147", "H -1.862 0.011 0.869", "H -0.193 0.157 -1.162", "H -1.761 3.306 -1.142", "H -0.294 2.847 -0.889", "H -3.301 -0.553 0.585", "H -1.145 1.371 -1.758"], "saddle 4": ["O 1.125 -2.636 -1.742", "Ge 0.949 -1.971 -0.103", "O 2.377 -2.492 0.810", "O -0.528 -2.693 0.546", "O 0.798 -0.194 -0.229", "Si 1.096 0.945 1.180", "F 1.337 1.992 2.479", "F 1.146 -0.422 2.211", "F 2.760 0.820 0.916", "F 1.003 2.250 0.082", "F -0.605 1.046 1.418", "O -2.382 -0.657 0.343", "O -0.970 2.965 -1.600", "O -1.012 0.342 -1.748", "H 1.922 -2.312 -2.193", "H 2.419 -1.988 1.643", "H -1.281 -2.054 0.503", "H -1.762 0.002 -1.197", "H -1.875 -0.006 0.879", "H -0.095 0.121 -1.043", "H -1.738 3.359 -1.158", "H -0.281 2.884 -0.903", "H -3.292 -0.646 0.678", "H -1.111 1.344 -1.773"], "saddle 5": ["O -0.695 0.092 -2.297", "Ge 0.086 -1.289 -1.505", "O -0.556 -2.852 -2.052", "O 1.776 -1.441 -2.000", "O -0.009 -1.041 0.258", "Si -1.380 -1.177 1.250", "F -2.284 -1.699 -0.089", "F -0.543 -0.351 2.441", "F -2.775 -0.522 1.844", "F -1.304 -2.644 1.962", "F 3.305 0.650 -1.005", "O -1.704 1.315 -0.119", "O 0.215 2.869 1.048", "O 1.929 0.659 0.993", "H -1.135 0.645 -1.598", "H -1.454 -2.984 -1.703", "H 2.328 -0.675 -1.739", "H 2.769 0.670 -0.145", "H -1.069 1.952 0.295", "H -2.583 1.709 -0.018", "H 0.566 3.565 0.472", "H 1.210 -0.016 0.833", "H 0.915 2.180 1.073", "H 2.394 0.387 1.800"], "intermediate 4": ["O -2.656 -2.054 -0.850", "Ge -1.950 -0.609 -0.101", "O -3.260 0.567 -0.294", "O -1.556 -0.925 1.616", "O -0.425 -0.184 -0.874", "Si 0.218 1.498 -1.034", "F 1.345 0.928 -2.139", "F -0.921 1.855 -2.222", "F -0.843 1.975 0.216", "F 0.942 -2.066 -1.511", "F 0.855 3.059 -1.111", "O 1.470 1.116 0.308", "O 3.058 -0.958 -0.154", "O 0.473 0.563 2.674", "H -2.091 -2.838 -0.758", "H -2.923 1.462 -0.112", "H -2.335 -1.155 2.149", "H 0.357 -1.261 -1.264", "H 2.109 0.369 0.107", "H 1.095 0.931 1.226", "H 2.446 -1.492 -0.705", "H 3.808 -0.753 -0.734", "H 1.069 -0.018 3.170", "H -0.283 -0.010 2.400"], "saddle 6": ["O 1.127 0.264 -2.180", "Ge -0.500 -0.318 -1.832", "O -0.687 -2.030 -2.258", "O -1.730 0.439 -2.855", "O -0.867 -0.146 -0.084", "Si -1.423 1.361 0.722", "F -1.757 2.806 1.512", "F -1.693 0.461 2.116", "F -1.026 2.198 -0.714", "F -3.006 1.164 0.204", "F 2.287 0.736 0.071", "O 0.357 1.601 1.301", "O -0.149 -2.006 1.272", "O 2.396 -1.653 1.083", "H 1.627 0.463 -1.333", "H 0.062 -2.570 -1.957", "H -1.875 1.358 -2.572", "H 1.172 1.242 0.761", "H -0.540 -1.090 0.621", "H 0.556 2.508 1.581", "H -0.421 -1.862 2.194", "H 0.871 -1.931 1.245", "H 2.423 -0.745 0.670", "H 2.798 -2.250 0.433"], "intermediate 5": ["O 1.092 0.048 -2.184", "Ge -0.574 -0.404 -1.865", "O -0.876 -2.107 -2.237", "O -1.762 0.416 -2.878", "O -0.967 -0.145 -0.110", "Si -1.413 1.496 0.671", "F -1.734 2.977 1.371", "F -1.780 0.649 2.067", "F -0.838 2.191 -0.757", "F -2.960 1.348 0.056", "F 2.226 0.922 -0.052", "O 0.335 1.608 1.298", "O -0.051 -2.003 1.328", "O 2.556 -1.413 1.123", "H 1.556 0.408 -1.369", "H -0.165 -2.686 -1.919", "H -1.798 1.366 -2.674", "H 1.155 1.320 0.700", "H -0.626 -0.905 0.520", "H 0.464 1.226 2.181", "H -0.308 -1.922 2.259", "H 0.935 -1.840 1.302", "H 2.508 -0.541 0.652", "H 3.025 -2.006 0.517"], "saddle 7": ["O -1.166 2.569 -0.408", "Ge 0.139 1.890 0.563", "O 0.562 3.255 1.621", "O 1.498 1.397 -0.463", "O -0.311 0.432 1.483", "Si -1.018 -2.087 0.461", "F -1.433 -3.597 0.003", "F 0.625 -2.246 0.067", "F -2.535 -1.607 0.963", "F -0.589 -2.284 2.043", "F -2.805 0.612 -1.303", "O -1.215 -1.103 -0.905", "O 0.785 -0.323 -2.495", "O 2.820 -0.683 0.578", "H -1.780 1.883 -0.761", "H 1.370 3.089 2.133", "H 2.049 0.685 -0.026", "H 2.977 -0.614 1.532", "H -2.137 -0.177 -1.109", "H -0.435 -0.918 -1.497", "H 1.073 0.399 -1.887", "H -0.959 0.615 2.183", "H 0.407 0.129 -3.266", "H 2.078 -1.316 0.489"]}, "notes_on_the_results": {"doubts": ["The highest point of the climb is held point 1, and no saddle, so the barrier is only a rough one."]}, "run_times": ["search by a learned potential (OrbMol-v2) plus a model of solvation (24 atoms): 772 s on 32 vCPUs (AMD EPYC).", "convergence of saddles, with the descents to their ends, by B3LYP-D4 in C-PCM water, in PySCF, 9 runs (24 atoms): 394 to 924 s each on 8 vCPUs (AMD EPYC, Intel Xeon).", "relaxation of the lowest candidates by B3LYP-D4 in C-PCM water, in PySCF, 9 runs (12 to 24 atoms): 49 to 631 s each on 8 vCPUs (AMD EPYC, Intel Xeon).", "vibrations by B3LYP-D4 in C-PCM water, in PySCF, 16 runs (12 to 24 atoms): 123 to 1,505 s each on 16 vCPUs (AMD EPYC, Intel Xeon).", "def2-TZVPD single points in PySCF, in four functionals in SMD water, and in ωB97M-V also in C-PCM and a vacuum, 16 runs (24 atoms): 492 to 935 s each on 8 vCPUs (AMD EPYC, Intel Xeon).", "search by a learned potential (OrbMol-v2) plus a model of solvation, 2 runs (12 atoms): 102 to 333 s each on 16 vCPUs (AMD EPYC).", "relaxation of the lowest candidates by B3LYP-D4 in C-PCM water, in PySCF, 4 runs (2 to 12 atoms): 12 to 105 s each on 4 vCPUs (AMD EPYC, Intel Xeon).", "vibrations by B3LYP-D4 in C-PCM water, in PySCF, 4 runs (2 to 12 atoms): 7 to 189 s each on 4 vCPUs (AMD EPYC).", "search by a learned potential (OrbMol-v2) plus a model of solvation, 3 runs (2 to 9 atoms): 11 to 198 s each on 4 vCPUs (AMD EPYC, Intel Xeon).", "def2-TZVPD single points in PySCF, in four functionals in SMD water, and in ωB97M-V also in C-PCM and a vacuum, 5 runs (2 to 12 atoms): 11 to 224 s each on 4 vCPUs (AMD EPYC, Intel Xeon)."]}